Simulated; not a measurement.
{"formula": "CaCu2Si2", "space_group": "I4/mmm", "property": "Raman spectrum", "method": {"name": "harmonic modes at Γ, from force constants by perturbation theory in r²SCAN", "program": "The DFT code, with our own scripts for the modes and their symmetries", "known_error": "In our tests on 8 metals, half of 23 measured Raman lines were met within 2.1%, but three were 13 to 15% off."}, "notes": ["Only a few kinds of bond are examined in naming a mode's motion, so it may also stretch others.", "The lines' areas aren't calculated.", "The k-points can move a metal's low modes far: in our tests a denser mesh raised one by half in one metal, and made a large imaginary one real in another."], "caution": "Some of these results are doubtful; see the notes after them.", "structure": {"cell": {"a": 4.035, "c": 9.855}, "sites": [["Ca", "2a", 0, 0, 0], ["Cu", "4d", 0, 0.5, 0.25], ["Si", "4e", 0, 0, 0.3798]], "relaxed_in": "r²SCAN", "starting_structure": "a measured one from the Crystallography Open Database"}, "values": {"lines_allowed_by_symmetry": 4, "strongest_line_cm-1": null, "strongest_line_percent_of_area": null, "strongest_line_efficiency_1e-9_per_cm_per_sr": null, "total_efficiency_1e-9_per_cm_per_sr": null, "lines": [{"frequency_cm-1": 109, "symmetry": "Eg", "kinetic_energy_and_motion": "Cu 87%"}, {"frequency_cm-1": 154, "symmetry": "B1g", "kinetic_energy_and_motion": "Cu 100%"}, {"frequency_cm-1": 313, "symmetry": "Eg", "kinetic_energy_and_motion": "Si 87%; stretches Cu–Si"}, {"frequency_cm-1": 402, "symmetry": "A1g", "kinetic_energy_and_motion": "Si 100%; stretches Si–Si and Cu–Si"}], "optical_modes_by_where_symmetry_allows_them": {"Raman": "A1g + B1g + 2Eg", "infrared": "2A2u + 2Eu"}}, "ground_state": {"method": "r²SCAN", "program": "dft", "energy_above_hull_meV_per_atom": 0, "magnetic_order": "none"}, "notes_on_the_results": {"notes": ["In r²SCAN the crystal has no gap, so any laser would be in resonance.", "A separate calculation of its harmonic spectrum, by frozen waves, found no imaginary mode at its own wavevectors."]}, "run_times": {"this_property": ["r²SCAN DFPT Γ-point phonons with their ground state (5 atoms, 1,125 k-points): 1.9 min on 16 vCPUs (AMD EPYC)."]}}